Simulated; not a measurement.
{"material": "monolayer PtSe₂ on Re(10-10)", "family": "contacts to monolayer semiconductors", "design": {"channel": "PtSe2", "contact": "Re", "face": "(10-10)"}, "system": "monolayer PtSe₂ on Re(10-10)", "channel": "PtSe₂", "contact": "Re", "contact_structure": "hcp", "contact_face": "(10-10)", "method": "One unstrained sheet on a slab of the contact, relaxed in r²SCAN+rVV10 by our DFT code, with 0.1 eV of Gaussian smearing, from a structure that the learned potential PET-MAD had chosen and relaxed. The free sheet's HSE06 band edges, with spin–orbit shifts from r²SCAN in VASP, are placed by the electrostatic potential at the sheet's innermost atoms. The values are the cells' weighted mean.", "check_against_measurements": {"summary": "Against published spectra of 18 monolayers on clean conductors (such as those of Bruix et al.), hole barriers were 0.20 eV off (root mean square, and 0.64 at worst), and the change from one channel to another 0.13 eV off, while three monolayer transistors' electron barriers (Xing et al. and Liu et al.) were 0.16 to 0.63 eV under the calculated ones. The change from one contact to another is much less sure: in those spectra it was 0.23 eV off, no better than predicting no change (0.20), and in devices, mostly of thicker flakes that were calculated as one sheet, it was 0.34 eV off against 0.42, a gain that rests on one laboratory's series, with only 5 of 14 large calculated changes measured at half their size or more. One more measured contact gave no result, as its relaxation didn't settle. A later comparison, with one spectrum each of MoSSe, WSSe, PtTe₂, phosphorene, arsenene and PbI₂ (such as that of Sakano et al.), was worse: their hole barriers were 0.38 eV off (0.73 for phosphorene), and a change of channel 0.41 eV, against 0.73 for predicting none. Beyond those, only the dichalcogenides of Mo and W, PtSe₂, InSe and GaSe were compared. The other properties, the metallic compounds and most of the other contacts weren't.", "properties": {"electron barrier": {"bar": "missed, with an error of 0.23 eV in a change of contact in spectra, against 0.20 for predicting no change, though it met the bar in devices and, over all the spectra, for a change of channel", "least_change_taken_as_resolved": "0.45 eV"}, "hole barrier": {"bar": "missed, with an error of 0.23 eV in a change of contact in spectra, against 0.20 for predicting no change, though it met the bar in devices and, over all the spectra, for a change of channel", "least_change_taken_as_resolved": "0.45 eV"}}, "failed": {"a barrier's change between two contacts, against spectra": "an error in a change of 0.23 eV, against a bar of 0.40 and 0.20 for predicting no change, though it beat that against devices"}}, "limits": "This is an ideal, clean and static contact to an undoped sheet, unlike a metal that is evaporated straight onto one. The free sheet's edges are moved rigidly, which leaves out the contact's screening of the gap and the mixing of their states. Barriers read from transistors can be far lower. Only pure Fe, Co and Ni have spin, and no charge density wave is looked for, though a contact's free top layer can relax into one. The sheet can shift one thin slab's work function by up to about 0.3 eV.", "caution": "Some of these results are doubtful; see the notes after them.", "definitions": "The electron barrier is the sheet's conduction edge less the Fermi level, and the hole barrier the Fermi level less its valence edge. The spacing is between the two facing planes of atoms. The work of separation parts the two without letting either relax.", "free_sheet": {"structure": "1T", "lattice_A": [3.684, 3.684], "ionisation_energy_eV": 5.874, "electron_affinity_eV": 4.133}, "values": {"electron_barrier_eV": 1.885, "hole_barrier_eV": -0.144, "work_function_of_slab_underside_eV": 4.817, "vacuum_level_change_on_adding_sheet_eV": 0.459, "rigid_work_of_separation_J_per_m2": 4.19, "spacing_between_outer_planes_A": 1.802}, "cells": [{"contact_thickness": "8 planes", "contact_strains": [0.0437, 0.0216], "area_A2": 117.56, "weight": 0.5, "values": {"electron_barrier_eV": 1.83, "hole_barrier_eV": -0.089, "work_function_of_slab_underside_eV": 4.818, "vacuum_level_change_on_adding_sheet_eV": 0.409, "rigid_work_of_separation_J_per_m2": 3.737, "spacing_between_outer_planes_A": 1.87}, "largest_force_eV_per_A": 0.031, "structure_from_learned_potential": {"cell_A": [[-7.369, 0.0, 0.0], [-1.842, -15.954, 0.0], [0.0, 0.0, 26.797]], "symbols": ["Pt", "Se", "Se", "Pt", "Se", "Se", "Pt", "Se", "Se", "Pt", "Se", "Se", "Pt", "Se", "Se", "Pt", "Se", "Se", "Pt", "Se", "Se", "Pt", "Se", "Se", "Pt", "Se", "Se", "Pt", "Se", "Se", "Re", "Re", "Re", "Re", "Re", "Re", "Re", "Re", "Re", "Re", "Re", "Re", "Re", "Re", "Re", "Re", "Re", "Re", "Re", "Re", "Re", "Re", "Re", "Re", "Re", "Re", "Re", "Re", "Re", "Re", "Re", "Re", "Re", "Re", "Re", "Re", "Re", "Re", "Re", "Re", "Re", "Re", "Re", "Re", "Re", "Re", "Re", "Re", "Re", "Re", "Re", "Re", "Re", "Re", "Re", "Re", "Re", "Re", "Re", "Re", "Re", "Re", "Re", "Re", "Re", "Re", "Re", "Re", "Re", "Re", "Re", "Re"], "positions_A": [[-12.696, -16.802, 17.876], [-12.579, -14.478, 18.767], [-11.116, -16.095, 16.1], [-9.08, -16.805, 17.533], [-9.01, -14.449, 18.962], [-7.172, -15.787, 16.208], [-10.727, -13.378, 17.413], [-10.049, -12.282, 19.623], [-8.765, -12.48, 16.113], [-12.406, -10.173, 17.95], [-12.384, -8.314, 19.53], [-10.429, -9.176, 16.891], [-7.046, -13.463, 17.492], [-6.729, -11.498, 19.068], [-4.724, -11.83, 16.149], [-8.805, -10.328, 19.254], [-8.683, -7.995, 19.797], [-7.098, -8.928, 15.957], [-10.538, -7.145, 18.283], [-10.846, -5.03, 19.688], [-8.644, -5.998, 17.006], [-6.857, -7.158, 18.331], [-6.921, -4.943, 19.577], [-5.044, -6.31, 16.881], [-8.814, -3.956, 18.378], [-8.826, -1.655, 19.23], [-6.55, -3.46, 15.935], [-5.177, -4.083, 18.067], [-5.485, -1.774, 19.075], [-3.233, -3.147, 16.859], [-1.167, -10.571, 14.542], [-4.063, -14.166, 14.613], [-0.617, -5.279, 14.6], [-3.401, -8.781, 14.495], [-6.399, -12.51, 14.546], [0.062, -0.002, 14.516], [-2.913, -3.555, 14.489], [-5.715, -7.12, 14.563], [-5.161, -1.825, 14.499], [-8.954, -13.324, 13.784], [-2.545, -0.925, 13.8], [-8.296, -7.93, 13.848], [-3.808, -11.439, 13.818], [-6.605, -15.064, 13.798], [-7.737, -2.657, 13.757], [-3.161, -6.184, 13.806], [-6.012, -9.749, 13.781], [-5.431, -4.463, 13.809], [-7.471, -11.522, 12.281], [-2.968, -15.068, 12.281], [-6.857, -6.204, 12.281], [-2.354, -9.75, 12.281], [-5.22, -13.295, 12.281], [-6.243, -0.886, 12.281], [-1.74, -4.432, 12.281], [-4.606, -7.977, 12.281], [-3.992, -2.659, 12.281], [-7.778, -14.181, 11.53], [-1.433, -1.773, 11.53], [-7.164, -8.863, 11.53], [-2.661, -12.409, 11.53], [-5.527, -15.954, 11.53], [-6.55, -3.545, 11.53], [-2.047, -7.091, 11.53], [-4.913, -10.636, 11.53], [-4.298, -5.318, 11.53], [-6.345, -12.409, 9.889], [-1.842, -15.954, 9.889], [-5.731, -7.091, 9.889], [-1.228, -10.636, 9.889], [-4.094, -14.181, 9.889], [-5.117, -1.773, 9.889], [-0.614, -5.318, 9.889], [-3.48, -8.863, 9.889], [-2.866, -3.545, 9.889], [-6.652, -15.068, 9.132], [-0.307, -2.659, 9.132], [-6.038, -9.75, 9.132], [-1.535, -13.295, 9.132], [-2.559, -0.886, 9.132], [-5.424, -4.432, 9.132], [-0.921, -7.977, 9.132], [-3.787, -11.522, 9.132], [-3.173, -6.204, 9.132], [-5.22, -13.295, 7.566], [-6.243, -0.886, 7.566], [-4.606, -7.977, 7.566], [-7.471, -11.522, 7.566], [-2.968, -15.068, 7.566], [-3.992, -2.659, 7.566], [-6.857, -6.204, 7.566], [-2.354, -9.75, 7.566], [-1.74, -4.432, 7.566], [-5.527, -15.954, 7.0], [-6.55, -3.545, 7.0], [-4.913, -10.636, 7.0], [-7.778, -14.181, 7.0], [-1.433, -1.773, 7.0], [-4.298, -5.318, 7.0], [-7.164, -8.863, 7.0], [-2.661, -12.409, 7.0], [-2.047, -7.091, 7.0]]}, "structure_after_dft": {"cell_A": [[-7.369, 0.0, 0.0], [-1.842, -15.954, 0.0], [0.0, 0.0, 26.797]], "symbols": ["Pt", "Se", "Se", "Pt", "Se", "Se", "Pt", "Se", "Se", "Pt", "Se", "Se", "Pt", "Se", "Se", "Pt", "Se", "Se", "Pt", "Se", "Se", "Pt", "Se", "Se", "Pt", "Se", "Se", "Pt", "Se", "Se", "Re", "Re", "Re", "Re", "Re", "Re", "Re", "Re", "Re", "Re", "Re", "Re", "Re", "Re", "Re", "Re", "Re", "Re", "Re", "Re", "Re", "Re", "Re", "Re", "Re", "Re", "Re", "Re", "Re", "Re", "Re", "Re", "Re", "Re", "Re", "Re", "Re", "Re", "Re", "Re", "Re", "Re", "Re", "Re", "Re", "Re", "Re", "Re", "Re", "Re", "Re", "Re", "Re", "Re", "Re", "Re", "Re", "Re", "Re", "Re", "Re", "Re", "Re", "Re", "Re", "Re", "Re", "Re", "Re", "Re", "Re", "Re"], "positions_A": [[-12.668, -16.78, 17.891], [-12.452, -14.483, 18.781], [-11.11, -16.057, 16.084], [-9.11, -16.698, 17.532], [-9.294, -13.595, 19.515], [-7.169, -15.788, 16.244], [-10.599, -13.462, 17.458], [-9.522, -11.405, 20.241], [-8.657, -12.492, 16.149], [-12.14, -10.265, 17.794], [-12.411, -8.444, 19.422], [-10.19, -9.111, 16.889], [-6.814, -13.494, 17.362], [-6.4, -11.614, 18.913], [-4.56, -11.915, 16.047], [-8.037, -9.917, 19.165], [-8.851, -7.783, 19.898], [-7.088, -8.897, 15.905], [-10.614, -7.081, 18.284], [-10.913, -4.936, 19.569], [-8.688, -5.967, 16.983], [-6.959, -7.202, 18.389], [-6.976, -4.9, 19.551], [-5.161, -6.334, 16.905], [-8.872, -3.927, 18.346], [-8.815, -1.609, 19.213], [-6.584, -3.482, 15.884], [-5.278, -4.037, 18.009], [-5.571, -1.71, 19.045], [-3.286, -3.093, 16.833], [-1.139, -10.578, 14.519], [-4.074, -14.147, 14.571], [-0.604, -5.274, 14.555], [-3.474, -8.866, 14.544], [-6.37, -12.5, 14.527], [0.069, -0.005, 14.514], [-2.932, -3.597, 14.475], [-5.735, -7.124, 14.52], [-5.164, -1.814, 14.475], [-8.942, -13.354, 13.791], [-2.55, -0.928, 13.782], [-8.324, -7.954, 13.816], [-3.755, -11.455, 13.762], [-6.607, -15.066, 13.789], [-7.733, -2.657, 13.754], [-3.198, -6.216, 13.803], [-5.986, -9.728, 13.761], [-5.428, -4.431, 13.788], [-7.471, -11.522, 12.267], [-2.968, -15.068, 12.267], [-6.857, -6.204, 12.267], [-2.354, -9.75, 12.267], [-5.22, -13.295, 12.267], [-6.243, -0.886, 12.267], [-1.74, -4.432, 12.267], [-4.606, -7.977, 12.267], [-3.992, -2.659, 12.267], [-7.778, -14.181, 11.519], [-1.433, -1.773, 11.519], [-7.164, -8.863, 11.519], [-2.661, -12.409, 11.519], [-5.527, -15.954, 11.519], [-6.55, -3.545, 11.519], [-2.047, -7.091, 11.519], [-4.913, -10.636, 11.519], [-4.298, -5.318, 11.519], [-6.345, -12.409, 9.897], [-1.842, -15.954, 9.897], [-5.731, -7.091, 9.897], [-1.228, -10.636, 9.897], [-4.094, -14.181, 9.897], [-5.117, -1.773, 9.897], [-0.614, -5.318, 9.897], [-3.48, -8.863, 9.897], [-2.866, -3.545, 9.897], [-6.652, -15.068, 9.178], [-0.307, -2.659, 9.178], [-6.038, -9.75, 9.178], [-1.535, -13.295, 9.178], [-2.559, -0.886, 9.178], [-5.424, -4.432, 9.178], [-0.921, -7.977, 9.178], [-3.787, -11.522, 9.178], [-3.173, -6.204, 9.178], [-5.22, -13.295, 7.596], [-6.243, -0.886, 7.596], [-4.606, -7.977, 7.596], [-7.471, -11.522, 7.596], [-2.968, -15.068, 7.596], [-3.992, -2.659, 7.596], [-6.857, -6.204, 7.596], [-2.354, -9.75, 7.596], [-1.74, -4.432, 7.596], [-5.527, -15.954, 7.009], [-6.55, -3.545, 7.009], [-4.913, -10.636, 7.009], [-7.778, -14.181, 7.009], [-1.433, -1.773, 7.009], [-4.298, -5.318, 7.009], [-7.164, -8.863, 7.009], [-2.661, -12.409, 7.009], [-2.047, -7.091, 7.009]]}}, {"contact_thickness": "10 planes", "contact_strains": [0.0437, 0.0216], "area_A2": 117.56, "weight": 0.5, "values": {"electron_barrier_eV": 1.941, "hole_barrier_eV": -0.2, "work_function_of_slab_underside_eV": 4.816, "vacuum_level_change_on_adding_sheet_eV": 0.51, "rigid_work_of_separation_J_per_m2": 4.644, "spacing_between_outer_planes_A": 1.734}, "largest_force_eV_per_A": 0.03, "structure_from_learned_potential": {"cell_A": [[-7.369, 0.0, 0.0], [-1.842, -15.954, 0.0], [0.0, 0.0, 29.056]], "symbols": ["Pt", "Se", "Se", "Pt", "Se", "Se", "Pt", "Se", "Se", "Pt", "Se", "Se", "Pt", "Se", "Se", "Pt", "Se", "Se", "Pt", "Se", "Se", "Pt", "Se", "Se", "Pt", "Se", "Se", "Pt", "Se", "Se", "Re", "Re", "Re", "Re", "Re", "Re", "Re", "Re", "Re", "Re", "Re", "Re", "Re", "Re", "Re", "Re", "Re", "Re", "Re", "Re", "Re", "Re", "Re", "Re", "Re", "Re", "Re", "Re", "Re", "Re", "Re", "Re", "Re", "Re", "Re", "Re", "Re", "Re", "Re", "Re", "Re", "Re", "Re", "Re", "Re", "Re", "Re", "Re", "Re", "Re", "Re", "Re", "Re", "Re", "Re", "Re", "Re", "Re", "Re", "Re", "Re", "Re", "Re", "Re", "Re", "Re", "Re", "Re", "Re", "Re", "Re", "Re", "Re", "Re", "Re", "Re", "Re", "Re", "Re", "Re", "Re", "Re", "Re", "Re", "Re", "Re", "Re", "Re", "Re", "Re"], "positions_A": [[-13.8, -27.361, 20.395], [-13.745, -25.242, 21.596], [-12.324, -26.607, 18.481], [-10.264, -26.906, 21.74], [-9.296, -24.791, 22.056], [-8.455, -26.387, 18.514], [-11.541, -24.412, 21.546], [-11.68, -22.025, 21.63], [-9.682, -23.117, 18.519], [-13.497, -20.857, 20.241], [-13.501, -18.778, 21.73], [-11.675, -19.656, 19.15], [-7.961, -24.183, 19.998], [-7.964, -22.038, 21.276], [-5.751, -22.808, 18.505], [-9.869, -21.012, 20.09], [-9.512, -19.156, 21.675], [-7.988, -19.675, 18.416], [-11.663, -17.655, 20.536], [-11.943, -15.677, 21.944], [-9.732, -16.521, 19.393], [-7.947, -17.497, 20.787], [-8.096, -15.38, 22.043], [-5.586, -16.404, 18.3], [-9.974, -14.459, 20.782], [-10.27, -12.362, 22.044], [-7.836, -14.002, 18.357], [-6.338, -14.611, 20.585], [-6.445, -12.342, 21.81], [-4.422, -13.615, 19.317], [-1.2, -10.589, 16.903], [-4.18, -14.202, 16.908], [-0.497, -5.209, 16.902], [-3.464, -8.829, 16.893], [-6.413, -12.421, 16.876], [0.002, 0.061, 16.949], [-2.808, -3.548, 16.785], [-5.75, -7.154, 16.918], [-5.159, -1.85, 16.86], [-8.974, -13.275, 16.137], [-2.515, -0.882, 16.139], [-8.358, -7.982, 16.151], [-3.786, -11.561, 16.178], [-6.682, -15.075, 16.228], [-7.708, -2.582, 16.171], [-3.18, -6.15, 16.172], [-6.003, -9.738, 16.151], [-5.393, -4.463, 16.116], [-7.471, -11.522, 14.629], [-2.968, -15.068, 14.629], [-6.857, -6.204, 14.629], [-2.354, -9.75, 14.629], [-5.22, -13.295, 14.629], [-6.243, -0.886, 14.629], [-1.74, -4.432, 14.629], [-4.606, -7.977, 14.629], [-3.992, -2.659, 14.629], [-7.778, -14.181, 13.856], [-1.433, -1.773, 13.856], [-7.164, -8.863, 13.856], [-2.661, -12.409, 13.856], [-5.527, -15.954, 13.856], [-6.55, -3.545, 13.856], [-2.047, -7.091, 13.856], [-4.913, -10.636, 13.856], [-4.298, -5.318, 13.856], [-6.345, -12.409, 12.252], [-1.842, -15.954, 12.252], [-5.731, -7.091, 12.252], [-1.228, -10.636, 12.252], [-4.094, -14.181, 12.252], [-5.117, -1.773, 12.252], [-0.614, -5.318, 12.252], [-3.48, -8.863, 12.252], [-2.866, -3.545, 12.252], [-6.652, -15.068, 11.519], [-0.307, -2.659, 11.519], [-6.038, -9.75, 11.519], [-1.535, -13.295, 11.519], [-2.559, -0.886, 11.519], [-5.424, -4.432, 11.519], [-0.921, -7.977, 11.519], [-3.787, -11.522, 11.519], [-3.173, -6.204, 11.519], [-5.22, -13.295, 9.906], [-6.243, -0.886, 9.906], [-4.606, -7.977, 9.906], [-7.471, -11.522, 9.906], [-2.968, -15.068, 9.906], [-3.992, -2.659, 9.906], [-6.857, -6.204, 9.906], [-2.354, -9.75, 9.906], [-1.74, -4.432, 9.906], [-5.527, -15.954, 9.136], [-6.55, -3.545, 9.136], [-4.913, -10.636, 9.136], [-7.778, -14.181, 9.136], [-1.433, -1.773, 9.136], [-4.298, -5.318, 9.136], [-7.164, -8.863, 9.136], [-2.661, -12.409, 9.136], [-2.047, -7.091, 9.136], [-4.094, -14.181, 7.562], [-5.117, -1.773, 7.562], [-3.48, -8.863, 7.562], [-6.345, -12.409, 7.562], [-1.842, -15.954, 7.562], [-2.866, -3.545, 7.562], [-5.731, -7.091, 7.562], [-1.228, -10.636, 7.562], [-0.614, -5.318, 7.562], [-2.559, -0.886, 7.0], [-5.424, -4.432, 7.0], [-3.787, -11.522, 7.0], [-6.652, -15.068, 7.0], [-0.307, -2.659, 7.0], [-3.173, -6.204, 7.0], [-6.038, -9.75, 7.0], [-1.535, -13.295, 7.0], [-0.921, -7.977, 7.0]]}, "structure_after_dft": {"cell_A": [[-7.369, 0.0, 0.0], [-1.842, -15.954, 0.0], [0.0, 0.0, 29.056]], "symbols": ["Pt", "Se", "Se", "Pt", "Se", "Se", "Pt", "Se", "Se", "Pt", "Se", "Se", "Pt", "Se", "Se", "Pt", "Se", "Se", "Pt", "Se", "Se", "Pt", "Se", "Se", "Pt", "Se", "Se", "Pt", "Se", "Se", "Re", "Re", "Re", "Re", "Re", "Re", "Re", "Re", "Re", "Re", "Re", "Re", "Re", "Re", "Re", "Re", "Re", "Re", "Re", "Re", "Re", "Re", "Re", "Re", "Re", "Re", "Re", "Re", "Re", "Re", "Re", "Re", "Re", "Re", "Re", "Re", "Re", "Re", "Re", "Re", "Re", "Re", "Re", "Re", "Re", "Re", "Re", "Re", "Re", "Re", "Re", "Re", "Re", "Re", "Re", "Re", "Re", "Re", "Re", "Re", "Re", "Re", "Re", "Re", "Re", "Re", "Re", "Re", "Re", "Re", "Re", "Re", "Re", "Re", "Re", "Re", "Re", "Re", "Re", "Re", "Re", "Re", "Re", "Re", "Re", "Re", "Re", "Re", "Re", "Re"], "positions_A": [[-13.658, -27.146, 20.416], [-13.358, -24.944, 21.512], [-12.264, -26.63, 18.434], [-10.059, -26.595, 21.601], [-8.964, -24.524, 21.991], [-8.39, -26.408, 18.512], [-11.163, -24.16, 21.279], [-11.012, -21.708, 21.23], [-9.599, -23.195, 18.439], [-12.857, -20.825, 19.87], [-12.792, -19.0, 21.5], [-10.435, -19.083, 18.452], [-7.667, -24.014, 19.938], [-7.467, -21.852, 21.134], [-5.639, -22.902, 18.469], [-9.104, -20.579, 19.869], [-9.137, -18.607, 21.583], [-7.12, -19.61, 18.467], [-11.157, -17.542, 20.318], [-12.368, -16.11, 21.987], [-9.477, -16.136, 19.327], [-7.151, -17.266, 21.601], [-8.097, -15.074, 22.308], [-5.39, -16.33, 18.357], [-9.72, -14.166, 20.73], [-10.04, -12.103, 21.955], [-7.792, -13.859, 18.279], [-6.198, -14.257, 21.036], [-6.246, -12.006, 21.938], [-4.368, -13.503, 19.485], [-1.146, -10.552, 16.903], [-4.193, -14.26, 16.942], [-0.582, -5.264, 16.934], [-3.465, -8.86, 16.844], [-6.359, -12.401, 16.833], [0.067, 0.146, 16.929], [-2.975, -3.696, 16.872], [-5.717, -7.138, 16.88], [-5.065, -1.746, 16.856], [-8.955, -13.274, 16.117], [-2.544, -0.862, 16.106], [-8.297, -8.027, 16.121], [-3.766, -11.561, 16.149], [-6.674, -15.04, 16.186], [-7.695, -2.552, 16.163], [-3.153, -6.187, 16.127], [-5.961, -9.73, 16.133], [-5.507, -4.477, 16.123], [-7.471, -11.522, 14.612], [-2.968, -15.068, 14.612], [-6.857, -6.204, 14.612], [-2.354, -9.75, 14.612], [-5.22, -13.295, 14.612], [-6.243, -0.886, 14.612], [-1.74, -4.432, 14.612], [-4.606, -7.977, 14.612], [-3.992, -2.659, 14.612], [-7.778, -14.181, 13.859], [-1.433, -1.773, 13.859], [-7.164, -8.863, 13.859], [-2.661, -12.409, 13.859], [-5.527, -15.954, 13.859], [-6.55, -3.545, 13.859], [-2.047, -7.091, 13.859], [-4.913, -10.636, 13.859], [-4.298, -5.318, 13.859], [-6.345, -12.409, 12.271], [-1.842, -15.954, 12.271], [-5.731, -7.091, 12.271], [-1.228, -10.636, 12.271], [-4.094, -14.181, 12.271], [-5.117, -1.773, 12.271], [-0.614, -5.318, 12.271], [-3.48, -8.863, 12.271], [-2.866, -3.545, 12.271], [-6.652, -15.068, 11.535], [-0.307, -2.659, 11.535], [-6.038, -9.75, 11.535], [-1.535, -13.295, 11.535], [-2.559, -0.886, 11.535], [-5.424, -4.432, 11.535], [-0.921, -7.977, 11.535], [-3.787, -11.522, 11.535], [-3.173, -6.204, 11.535], [-5.22, -13.295, 9.919], [-6.243, -0.886, 9.919], [-4.606, -7.977, 9.919], [-7.471, -11.522, 9.919], [-2.968, -15.068, 9.919], [-3.992, -2.659, 9.919], [-6.857, -6.204, 9.919], [-2.354, -9.75, 9.919], [-1.74, -4.432, 9.919], [-5.527, -15.954, 9.207], [-6.55, -3.545, 9.207], [-4.913, -10.636, 9.207], [-7.778, -14.181, 9.207], [-1.433, -1.773, 9.207], [-4.298, -5.318, 9.207], [-7.164, -8.863, 9.207], [-2.661, -12.409, 9.207], [-2.047, -7.091, 9.207], [-4.094, -14.181, 7.619], [-5.117, -1.773, 7.619], [-3.48, -8.863, 7.619], [-6.345, -12.409, 7.619], [-1.842, -15.954, 7.619], [-2.866, -3.545, 7.619], [-5.731, -7.091, 7.619], [-1.228, -10.636, 7.619], [-0.614, -5.318, 7.619], [-2.559, -0.886, 7.03], [-5.424, -4.432, 7.03], [-3.787, -11.522, 7.03], [-6.652, -15.068, 7.03], [-0.307, -2.659, 7.03], [-3.173, -6.204, 7.03], [-6.038, -9.75, 7.03], [-1.535, -13.295, 7.03], [-0.921, -7.977, 7.03]]}}], "notes_on_the_results": {"notes": ["in the first cell, the atoms of the sheet's lowest plane lie from 1.36 to 2.46 Å over the contact's top plane, and the barriers are means over places that differ by up to 1.50 eV", "in the second cell, the atoms of the sheet's lowest plane lie from 1.39 to 2.60 Å over the contact's top plane, and the barriers are means over places that differ by up to 1.15 eV", "in the slab's own method the sheet's valence edge lies at +0.07 eV from the Fermi level, so with 0.1 eV of smearing holes enter that band and hold the Fermi level there; the hole barrier uses HSE06's edge with its spin–orbit shift, which lies at +0.08 eV from that one", "a bond in the sheet has changed by over 10%, so the barriers only say where the free sheet's edges would lie"]}, "run_times": ["starting structure from the learned potential PET-MAD, 2 runs (102 to 120 atoms): 120 to 176 s each on 16 vCPUs (AMD EPYC).", "r²SCAN+rVV10 relaxation in our DFT code, 5 runs (102 to 120 atoms): 454 to 5,659 s each on 60 vCPUs (AMD EPYC, Intel Xeon).", "r²SCAN+rVV10 single point in our DFT code, 2 runs (102 to 120 atoms): 216 to 235 s each on 60 vCPUs (AMD EPYC).", "r²SCAN+rVV10 single points on the whole and its two parts in our DFT code, 2 runs (102 to 120 atoms): 239 to 364 s each on 60 vCPUs (AMD EPYC)."]}